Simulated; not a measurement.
{"formula": "Ba2CdWO6", "space_group": "Fm-3m", "property": "band gap", "method": {"name": "HSE06, without phonons or spin–orbit coupling, but for the values that name the coupling", "program": "dft"}, "notes": ["HSE06's band edges were sought on its k-mesh, at points where the ground state's bands lie at or near their edges, and where its own levels pointed to a narrower gap. So a place that symmetry doesn't fix is usually taken from those bands, and is only rough.", "The change that spin–orbit coupling makes to the gap is from HSE06 made self-consistent with it.", "Coordinates of k are in the reciprocal axes of the conventional cell."], "structure": {"cell": {"a": 8.363}, "sites": [["Ba", "8c", 0.25, 0.25, 0.25], ["Cd", "4a", 0, 0, 0], ["W", "4b", 0.5, 0.5, 0.5], ["O", "24e", 0.2704, 0, 0]], "relaxed_in": "r²SCAN", "starting_structure": "a calculated one from the Open Quantum Materials Database"}, "values": {"band_gap_eV": 4.57, "gap_type": "indirect", "valence_top_at": "near k = (0.48, 0.48, 0.1)", "conduction_bottom_at": "X", "least_direct_gap_eV": 4.74, "least_direct_gap_at": "X", "band_gap_with_spin_orbit_eV": 4.45, "least_direct_gap_with_spin_orbit_eV": 4.67}, "ground_state": {"method": "r²SCAN", "program": "dft", "energy_above_hull_meV_per_atom": 0, "band_gap_eV": 3.52, "band_gap_with_spin_orbit_eV": 3.42, "magnetic_order": "none"}, "notes_on_the_results": {"on_the_method": {"known_error": "In our tests on 35 oxides of early transition metals to which it gave over 4 eV, HSE06's gap was always wider than the measured one, mostly an edge of absorption, by 1.0 eV on average."}}, "run_times": {"this_property": ["HSE06 single point with band energies, 2 runs (10 atoms, bands at 3 k-points): 7 s (4×4×4 k-mesh) and 7 s (3×3×3 k-mesh) on 16 vCPUs (AMD EPYC).", "HSE06+SOC single point with band energies (10 atoms, 3×3×3 k-mesh, bands at 3 k-points): 64 s on 16 vCPUs (Intel Xeon).", "Together these used 21 vCPU-minutes."]}}